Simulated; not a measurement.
{"formula": "SrCr5Se8", "space_group": "Cm", "property": "plasma frequency and Fermi velocity", "method": {"name": "r²SCAN", "program": "The DFT code and BoltzTraP2 26.3.1", "known_error": "In our tests on 28 metals, its plasma frequencies missed the measured ones by 13% in the median and were mostly too high, most of all in the magnets Fe and FeSn, at 1.7 and 2.6 times the measured."}, "notes": ["BoltzTraP2 interpolated the bands from 598 irreducible k-points. The sums over the Fermi surface are at 300 K, without spin–orbit coupling. The plasma frequency is Drude's, unscreened. All electrons are taken to have one mean free path λ, which isn't calculated. Correlations that make electrons heavier are left out.", "These are the figures of the magnetic order that is given, and can change much with that order.", "The remaining notes are on the crystal's structure and ground state.", "Without a U, r²SCAN can turn an insulating sulfide or selenide with moments into a metal, as r²SCAN did GaV₄S₈ in our tests, though most such metals had no gap in HSE06 either.", "r²SCAN can give a metal moments that are too large, or that the real one lacks, and can choose the wrong order.", "r²SCAN's large moments on Cr made several metals' volumes over 5% too large in our tests."], "structure": {"cell": {"a": 19.244, "b": 3.746, "c": 8.815, "beta": 107.01}, "sites": [["Sr", "2a", 0, 0, 0], ["Cr", "2a", 0.1212, 0, 0.4781], ["Cr", "2a", 0.1715, 0, 0.8477], ["Cr", "2a", 0.4653, 0, 0.5169], ["Cr", "2a", 0.7628, 0, 0.1884], ["Cr", "2a", 0.812, 0, 0.5618], ["Se", "2a", 0.0411, 0, 0.669], ["Se", "2a", 0.2324, 0, 0.3736], ["Se", "2a", 0.2958, 0, 0.0332], ["Se", "2a", 0.3917, 0, 0.7228], ["Se", "2a", 0.5402, 0, 0.3154], ["Se", "2a", 0.635, 0, 0.0078], ["Se", "2a", 0.7014, 0, 0.6714], ["Se", "2a", 0.8884, 0, 0.373]], "relaxed_in": "r²SCAN", "starting_structure": "a calculated one from the Alexandria database"}, "values": {"plasma_frequency_eV": 0.84, "rms_fermi_velocity_1e5_m_per_s": 1.39, "resistivity_times_mean_free_path_1e-16_ohm_m2": 113, "lowest_plasma_frequency_eV": 0.54, "highest_plasma_frequency_eV": 1.22, "resistivity_times_mean_free_path_along_best_axis_1e-16_ohm_m2": 61.7, "resistivity_times_mean_free_path_along_worst_axis_1e-16_ohm_m2": 215, "spin_polarisation_of_current_percent": 100}, "ground_state": {"method": "r²SCAN", "program": "dft", "energy_above_hull_meV_per_atom": 46, "magnetic_order": "ferromagnetic"}, "notes_on_the_results": {"notes": ["The plasma frequency is 1.22 eV along b, 0.59 at 16° from the normal to the bc plane and 0.54 at 16° from c, with a root mean square of 0.84.", "The resistivity times λ is 61.7 × 10⁻¹⁶ Ω m² along b, 175 normal to the bc plane and 215 along c, with a harmonic mean of 113.", "The mean plasma frequency is 0.84 eV for the majority spin and 0.00 eV for the minority spin, which add in squares. In these sums the two spins have 0.30 and 0.00 states per eV and atom. With one relaxation time, the current's spin polarisation is 100%, in favour of the majority spin.", "The remaining notes are on the crystal's structure and ground state.", "The ground state's Fermi level lies about 0.2 eV above a gap of about 0.3 eV, with 1 electron between them for every 14 atoms."]}, "run_times": {"this_property": ["r²SCAN single point with band energies, 6 runs (14 atoms, 432 k-points, spin-polarised): from 71 s (bands at 96 k-points) to 4.8 min (bands at 205 k-points) on 16 vCPUs, summing to 14 min.", "BoltzTraP2, band interpolation and Boltzmann transport, 3 runs (14 atoms, 6 bands): from 2 s (96 irreducible k-points) to 3 s (598 irreducible k-points) on 4 vCPUs (AMD EPYC), summing to 8 s.", "Together these used 3.6 vCPU-hours."]}}